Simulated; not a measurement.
{"what": "Modifying a surface, as before an etch: O replaced by 2 F, on a rearranged form of fluorinated wurtzite ZnO(10-10), with F", "coverage": "4 exchanges in the cell, which is 3.0 per nm², or 1/2 for each (1×1) cell of the unreconstructed face", "series": "The coverage changes, through 1, 2, 3, 4 and 6 in the cell.", "method": "Plane-wave PAW DFT in our DFT code, with a smooth cutoff centred on 570 eV, a Γ-centred 2×2 mesh, a dipole correction, and Gaussian smearing of 0.02 eV, extrapolated to zero. Slabs and gases were relaxed in r²SCAN+rVV10. RPBE, rev-vdW-DF2 and HSE06 are single points on the r²SCAN+rVV10 structures and lattice, and of those only rev-vdW-DF2 has dispersion. The cell keeps the untreated lattice, so a modified layer can be strained. Energies have no zero-point, thermal or spin–orbit terms, and none is a barrier. Each slab's energy had a search for lower electronic states, spin-polarised ones included (a lighter one in HSE06). Each gas is the lowest of a few shapes, in each functional's own lowest spin, which needn't be the measured ground state.", "starting_surface": "Zn₆₄F₃₂O₄₈, over 134.1 Å². The slab was cut from the bulk crystal, with 4 bilayers, of which the lowest 2 are held. Some of the top layer's O were each exchanged for two F, at places that were sought with the learned potential PET-MAD and ranked in r²SCAN+rVV10. That layer is an oxyfluoride, with about a quarter of the F below the surface. Its back has the same ending, which is held too. All that, and any count in its name, describes the surface as it was first made. A further search with nothing added, on learned potentials and then in DFT, found a rearranged form, which is the start here. Its energy against the first, in eV a cell, is -1.62 in r²SCAN+rVV10, -2.11 in RPBE and -1.62 in rev-vdW-DF2. Back bonds broken: 16 Zn–F and 8 Zn–O. New ones: 8 Zn–F and 12 Zn–O. Atoms other than H, N, O, S and halogens that lie over 1.2 Å from the first places that they best match: 4 Zn (up to 3.6 Å; 2 lifted, by up to 1.5). Its top, from which heights count, lies 0.9 Å above the first form's. A real surface needn't have this form.", "search": "Basin hopping with short anneals, on the learned potentials PET-MAD-XS and PET-MAD-S (1.6), which have no spin, tried 8,147 structures, with the added atoms on the surface, in its bonds and beneath it. From the lowest, 400 more were tried on another learned potential. The lowest from a search that began on the surface as it was first made was a start and a candidate too. The lowest structures from other starting surfaces were also tried here, first on a learned potential. The structure shown was missed by this coverage's own search, and taken from a slab with the same free atoms, which had been reached from another starting surface. The surface's own atoms could move, but none was added or lost beyond the exchange, which fixes only the net composition. A structure didn't count if a molecule had come off, if two like added atoms had bonded, if one lay among the held atoms, or if it stood over 6 Å above the starting top. DFT calculated 22 of them and relaxed 9, with PET-MAD-S choosing the optimiser's steps. The lowest in this cell needn't be the real surface's form, nor one that it can reach.", "known_errors": "This surface's values haven't been checked against measurements. On elemental metals, r²SCAN+rVV10 overbound 14 measured adatoms by a mean 12% of their bonds (0.41 eV), and RPBE erred by 5%. Against nine measured enthalpies of reactions among main-group gases, the bare electronic energies were off by a mean 2% (0.16 eV) in r²SCAN+rVV10, 8% in RPBE, 5% in rev-vdW-DF2 and 2% in HSE06. Against four of tungsten's fluorides, which also lack spin–orbit coupling, r²SCAN+rVV10 overbound by a mean 7% (0.9 eV). Removal energies haven't been checked against measurements, and aren't etch rates. They can jump by several eV between coverages, with how well the hole heals. Of about 1,600 whose remaining atoms another calculation also reached, a fifth were over 10% lower with the rest in its lowest known form. RPBE's removal energies can be far below the others'. In one test each on Si, TiN and HfO₂, relaxing the slabs in RPBE at its own volume raised them by 1, 5 and 19% (up to 0.65 eV), which closed under a fifth of that difference. A second search, twice as hard and from another seed, ended over 0.05 eV a cell above or below the first in 3 of 78 plain overlayers, and in 33 of 76 rebuilt layers. Those 33 differed by a median 3% of the mean reaction energy (0.04 eV), and four by over 10%. On the same structures and one k-point, VASP differed from our DFT code by a mean 0.7% in both 173 reaction energies (0.01 eV) and 100 removal energies (0.03 eV). Lower structures can still have been missed. A rebuilt layer's shift of levels depends on the structure that its search ended in, which all the methods share. In 76 such layers a second search moved it by a mean 22% (0.24 eV) in r²SCAN+rVV10, and by up to 2 eV, with a change of sign. It moved 78 plain overlayers' shifts by a mean 4%, and seven of those by 0.05 to 0.5 eV.", "lowest_structure_in_r²SCAN+rVV10": "Back bonds broken in the cell, besides those of the atoms that were exchanged: 4 (4 of them to the starting surface's bridging OH, NHₓ or F). Added atoms that lie beneath a neighbour: 8. Atoms other than H, N, O, S and halogens that lie over 1.2 Å from the starting places that they best match: 4 Zn (up to 2.6 Å). New bonds among the surface's own atoms: 16 Zn–F.", "reaction_energies_eV (negative is downhill)": [{"reaction": "O(surface) + 2 HF(g) → 2 F(surface) + H₂O(g)", "mean_from_the_starting_surface": {"r²SCAN+rVV10": -1.28, "RPBE": -0.27, "rev-vdW-DF2": -0.81, "HSE06": -0.74}, "methods_on_its_sign": "they agree", "mean_from_3_to_4_in_the_cell": {"r²SCAN+rVV10": -1.65, "RPBE": -0.81, "rev-vdW-DF2": -1.14, "HSE06": -1.37}}, {"reaction": "O(surface) + F₂(g) → 2 F(surface) + 1/2 O₂(g)", "mean_from_the_starting_surface": {"r²SCAN+rVV10": -4.42, "RPBE": -3.3, "rev-vdW-DF2": -3.81, "HSE06": -3.94}, "methods_on_its_sign": "they agree"}], "taking_off_an_atom": {"about": "The energy to take one atom of the surface into the gas, alone or with ligands from within 5 Å. PET-MAD-S ranked up to 12 unlike atoms that have enough within that reach, mostly with only their own and the nearest others, and DFT relaxed what the easiest of those left behind. That had no further search, so each value is an upper bound on its reaction's energy in this cell. A lone atom was taken from a modified site. Bonds and moves are net changes, since a like atom can drop into the hole. Only these products were tried.", "from_this_surface": [{"leaves_as": "ZnF₂(g)", "its_unpaired_electrons_in_r²SCAN+rVV10": 0, "energy_eV": {"r²SCAN+rVV10": 3.76, "RPBE": 2.18, "rev-vdW-DF2": 3.08, "HSE06": 3.04}, "methods_on_the_sign": "they agree", "bonds_cut": {"Zn–F": 5, "Zn–O": 1}, "net_bonds_gained_by_the_rest": {"Zn–F": -2}, "its_ligands": "It had 2 of its 2 ligands already.", "atoms_tried": 2, "largest_move_of_the_rest_Å": 0.38, "with_the_rest_in_its_lowest_known_form": {"about": "Another calculation reached a lower structure of the remaining atoms, by taking ZnF₂ off the surface with O replaced by 2 F (4 in the cell), in another structure of that surface. Getting there from this one may take several hops, which weren't calculated.", "energy_eV": {"r²SCAN+rVV10": 3.39, "RPBE": 1.85, "rev-vdW-DF2": 2.59, "HSE06": 2.78}}}]}, "the_modified_layer": {"about": "All in r²SCAN+rVV10, as means over each group. For the surface's own atoms, two numbers are the values before and after the modification. Bonds are judged by distance. A back bond joins two of the starting surface's atoms, other than H and terminal groups, and counts as broken once it's 25% longer or another atom has gone into it. ICOHP (more negative for a stronger covalent bond, and not a bond energy) and the bond order ICOBI come from our DFT code's own, still provisional projection, and compare only between bonds of the same elements. Bader's charges are left out where their basins are in doubt. Löwdin's depend on the projection, and show only trends. The starting surface already has atoms like the added ones, so which count as added, here and in the structure, goes only by matching their places, and differs from the net change. That also counts any contact that has only slipped across our limit for a bond, with hardly a move.", "added_atoms": [{"atoms": "4 F, bonded to 4 Zn, with at least one of those over 0.6 Å above it", "height_over_those_Å": -0.35, "Bader_charge_e": -0.79, "Löwdin_charge_e": -0.73, "F–Zn": {"length_Å": 2.194, "range_Å": [1.95, 2.33], "ICOHP_eV": -0.85, "ICOBI": 0.09}}, {"atoms": "4 F, bonded to 3 Zn, with at least one of those over 0.6 Å above it", "height_over_those_Å": -0.09, "Bader_charge_e": -0.77, "Löwdin_charge_e": -0.72, "F–Zn": {"length_Å": 2.115, "range_Å": [2.09, 2.16], "ICOHP_eV": -1.08, "ICOBI": 0.13}}], "net_change_in_the_count_of_F_atoms, by_their_bonds_to_atoms_other_than_H": {"F with 2": -8, "F with 3": 8, "F with 4": 8}, "lowest_and_highest_added_atom_over_the_starting_top_Å": [-3.74, -2.98], "mean_distance_to_the_nearest_like_added_atom_Å": {"F": 3.22}, "the_surface's_atoms": [{"atoms": "12 Zn, bonded to 1 F of the added atoms", "rise_Å": -0.59, "Bader_charge_e": [1.36, 1.38], "change_of_Löwdin_charge_e": 0.0, "back_bonds_an_atom": {"before": 4.0, "kept": 3.3, "broken": 0.3, "lost_in_the_exchange": 0.3, "new": {"F": 0.7}}, "kept_back_bonds": {"to": "F, O", "length_Å": [1.946, 1.951], "ICOHP_eV": [-1.95, -1.95], "ICOBI": [0.238, 0.236]}}, {"atoms": "8 Zn, bonded to 2 F of the added atoms", "rise_Å": 0.5, "Bader_charge_e": [1.36, 1.47], "change_of_Löwdin_charge_e": 0.05, "back_bonds_an_atom": {"before": 4.0, "kept": 2.5, "lost_in_the_exchange": 1.5, "new": {"F": 1.0}}, "kept_back_bonds": {"to": "F, O", "length_Å": [1.938, 2.005], "ICOHP_eV": [-1.83, -1.6], "ICOBI": [0.216, 0.198]}}], "broken_back_bonds_in_the_cell": 4}, "levels_eV": {"about": "The edges are the highest filled and lowest empty levels on the mesh, from the vacuum over the top face. The whole slab's are often states of its untreated back, so the upper half's take only levels with a third or more of their weight above about the starting slab's middle, and can jump by 1 eV or more as a level crosses that share. They are a thin slab's, which may be surface states, and aren't the bulk's ionisation energy or electron affinity.", "edges": {"r²SCAN+rVV10": {"before": {"whole_slab": [-7.62, -5.79], "upper_half": [-7.69, -5.79]}, "after": {"whole_slab": [-7.89, -6.18], "upper_half": [-7.89, -6.19]}}, "HSE06": {"before": {"whole_slab": [-8.55, -5.43], "upper_half": [-8.67, -5.43]}, "after": {"whole_slab": [-8.89, -5.82], "upper_half": [-8.89, -5.82]}}}, "rise_of_the_vacuum_level_over_the_held_atoms'_potential": {"r²SCAN+rVV10": 0.43, "RPBE": 0.38, "rev-vdW-DF2": 0.4, "HSE06": 0.43}}, "other_structures": {"others_that_r²SCAN+rVV10_relaxed_to_within_0.01_to_0.2_eV_a_cell": 1, "some_with_other_sites_or_bonds (which needn't be the next lowest)": [{"r²SCAN+rVV10_energy_above_this_one_eV_a_cell": 0.07, "added_atoms": "6 F bonded to 3 Zn, with at least one of those over 0.6 Å above it; 2 F bonded to 2 Zn. Broken bonds of the surface's own: 11. New ones: 17."}]}, "structure": {"about": "Relaxed in r²SCAN+rVV10, in Cartesian Å, and without its 72 deepest atoms.", "cell": [[12.903, 0.0, 0.0], [0.0, 10.392, 0.0], [0.0, 0.0, 32.0]], "added": ["F 11.29 3.47 12.77", "F 4.84 3.47 12.77", "F 8.06 3.46 12.76", "F 1.61 3.46 12.75", "F 6.46 7.71 12.04", "F 0.01 7.71 12.04", "F 3.22 7.73 12.02", "F 9.67 7.73 12.02"], "others": ["F 0.00 7.70 14.67", "F 6.45 7.70 14.67", "F 3.22 7.68 14.67", "F 9.67 7.68 14.67", "F 9.68 1.81 14.57", "F 3.22 1.82 14.57", "F 6.45 1.80 14.57", "F 12.90 1.80 14.57", "Zn 11.29 7.96 13.69", "Zn 4.83 7.96 13.69", "Zn 1.61 7.96 13.68", "Zn 8.07 7.96 13.68", "Zn 4.83 1.48 13.61", "Zn 11.29 1.48 13.60", "Zn 8.07 1.48 13.60", "Zn 1.61 1.48 13.60", "O 4.83 9.90 13.10", "O 11.28 9.90 13.10", "O 1.62 9.91 13.09", "O 8.07 9.91 13.09", "F 1.62 5.89 12.97", "F 4.83 5.90 12.97", "F 8.07 5.89 12.97", "F 11.29 5.90 12.97", "Zn 6.45 4.77 12.49", "Zn 12.90 4.77 12.49", "Zn 9.68 4.77 12.46", "Zn 3.23 4.76 12.46", "Zn 6.45 9.89 12.09", "Zn 12.90 9.89 12.09", "Zn 3.23 9.90 12.04", "Zn 9.68 9.90 12.04", "F 6.44 1.57 11.91", "F 12.89 1.57 11.91", "F 9.69 1.57 11.89", "F 3.23 1.57 11.89", "O 6.45 4.56 10.48", "O 12.90 4.56 10.48", "O 9.68 4.56 10.44", "O 3.23 4.56 10.44", "Zn 0.01 2.62 10.27", "Zn 6.46 2.62 10.27", "Zn 9.68 2.61 10.25", "Zn 3.23 2.61 10.25", "O 6.44 9.70 10.15", "O 12.90 9.70 10.15", "O 3.23 9.71 10.09", "O 9.68 9.71 10.09", "Zn 6.46 7.75 10.09", "Zn 0.01 7.75 10.09", "Zn 3.23 7.75 10.06", "Zn 9.68 7.75 10.06", "Zn 8.04 5.09 9.45", "Zn 1.59 5.09 9.45", "Zn 4.86 5.09 9.43", "Zn 11.31 5.09 9.43", "Zn 8.04 0.05 9.35", "Zn 1.59 0.05 9.35", "O 8.06 2.01 9.33", "O 1.61 2.01 9.33", "O 11.30 2.01 9.33", "O 4.85 2.01 9.33", "Zn 11.31 0.04 9.33", "Zn 4.86 0.04 9.33", "O 8.07 7.05 9.29", "O 1.61 7.05 9.29", "O 4.85 7.05 9.29", "O 11.30 7.05 9.29"]}, "run_times": ["r²SCAN+rVV10 relaxation of the starting surface in our DFT code, with other functionals' single points, 2 runs (144 atoms): 1,115 to 1,361 s each on 16 vCPUs (AMD EPYC, Intel Xeon).", "r²SCAN+rVV10 relaxations of a gas in our DFT code, with other functionals' single points, 5 runs (2 to 3 atoms): 143 to 1,851 s each on 8 vCPUs (AMD EPYC, Intel Xeon).", "relaxations with the treatment undone, on the learned potential PET-MAD-S (1.6): 144 s on 16 vCPUs (Intel Xeon 6975P-C).", "HSE06 single points in our DFT code, from r²SCAN+rVV10's states, 2 runs (144 to 145 atoms): 53 to 89 s each on one H100.", "basin hopping on the learned potentials PET-MAD-XS and PET-MAD-S (1.6), 2 runs (148 atoms): 2,759 to 3,056 s each on 16 vCPUs (AMD EPYC, Intel Xeon).", "random changes to structures, with no calculation, 2 runs: 9 to 10 s each on 4 vCPUs (AMD EPYC, Intel Xeon).", "relaxations with a learned potential, and not DFT, 3 runs (148 atoms): 1 to 38 s each on one shared H100.", "r²SCAN+rVV10 relaxations of a coverage's candidates in our DFT code, with other functionals' single points, 2 runs (148 atoms): 1,248 to 4,454 s each on 16 vCPUs (AMD EPYC 9755, Intel Xeon 6975P-C).", "r²SCAN+rVV10 relaxations of the surfaces that products leave behind, in our DFT code, with other functionals' single points (145 atoms): 2,031 s on 16 vCPUs (Intel Xeon Platinum 8488C)."]}